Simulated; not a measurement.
{"formula": "KCuCl3", "space_group": "P2_1/c", "property": "altermagnetism and spin splitting", "method": {"name": "r²SCAN+U (U = 3 eV on Cu)", "program": "dft", "known_error": "Its classing of a given order agreed with a second analysis for all 137 antiferromagnets in our tests, so it is as sure as the calculated order and structure."}, "notes": ["The remaining notes are on the crystal's structure and ground state.", "In our tests on five chlorides and bromides, the gap in r²SCAN with a U was up to 1.5 eV too narrow.", "r²SCAN+U can choose the wrong magnetic order, or give one to a crystal that really has none."], "caution": "Some of these results are doubtful; see the notes after them.", "structure": {"cell": {"a": 4.026, "b": 13.818, "c": 8.743, "beta": 96.81}, "sites": [["K", "4e", 0.219, 0.1697, 0.4434], ["Cu", "4e", 0.2367, 0.5492, 0.6572], ["Cl", "4e", 0.181, 0.0988, 0.0337], ["Cl", "4e", 0.2712, 0.6988, 0.7634], ["Cl", "4e", 0.3209, 0.5079, 0.1792]], "relaxed_in": "r²SCAN+U (U = 3 eV on Cu)", "starting_structure": "a measured one from the Crystallography Open Database"}, "values": {"is_altermagnet": false, "largest_spin_moment_within_a_sphere_μB": 0.59, "best_other_order_less_best_altermagnet_meV_per_magnetic_atom": -0.5}, "ground_state": {"method": "r²SCAN+U", "program": "dft", "energy_above_hull_meV_per_atom": 0, "magnetic_order": "antiferromagnetic"}, "notes_on_the_results": {"notes": ["In the calculated order, spins are opposed in all of the Cu–Cu pairs at 3.43 Å and in all at 3.91 Å. The real crystal's pattern can be another.", "It isn't an altermagnet, since an inversion takes one spin's atoms to the other's, which makes the two spins' bands the same at every k-point. Of the orders that were searched, the best altermagnet lies within 0.5 meV per Cu of it, which is too close to rank. That compares the best order of each sort on the structure and k-points of the search's rougher runs, and so leaves out what each gains by relaxing.", "The remaining notes are on the crystal's structure and ground state.", "Learned potentials relaxed some other structures of this formula and put them higher, and DFT didn't calculate them, so one may still be lower."]}}